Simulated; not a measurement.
{"formula": "Sr7CaPt2O12", "space_group": "R32", "property": "band gap under pressure", "method": {"name": "r²SCAN, from cells of slightly less and more volume with the shape and atoms relaxed, at 0 K", "program": "dft", "known_error": "In our tests of r²SCAN on nine mostly stiff crystals without moments, the gap's dE/d ln V was on average 1.0 eV from the measured one and its dE/dP 7 meV per GPa, though a soft crystal's error per GPa can be many times that."}, "notes": ["The slopes leave out spin–orbit coupling, which can change them.", "The remaining notes are on the crystal's structure and ground state.", "In our tests on compounds of Rh, Ir, Pd, Pt or Au with oxygen or a halogen, the gap in r²SCAN was typically 30 to 50% narrower than HSE06's, which may itself be too wide."], "values": {"gap_slope_with_pressure_meV_per_GPa": 10.4, "gap_slope_with_log_volume_eV": -1.12, "least_direct_gap_slope_with_log_volume_eV": -1.12, "hydrostatic_bulk_modulus_GPa": 108}, "structure": {"cell": {"a": 9.743, "c": 11.711}, "sites": [["Sr", "3a", 0, 0, 0], ["Sr", "9d", 0.3672, 0, 0], ["Sr", "9e", 0.635, 0, 0.5], ["Ca", "3b", 0, 0, 0.5], ["Pt", "6c", 0, 0, 0.2536], ["O", "18f", 0.0256, 0.1838, 0.1513], ["O", "18f", 0.0254, 0.8441, 0.6425]], "relaxed_in": "r²SCAN", "starting_structure": "a guess, made by putting other elements into another crystal's structure, and relaxing or resizing it with learned potentials"}, "ground_state": {"method": "r²SCAN", "program": "dft", "energy_above_hull_meV_per_atom": 2, "band_gap_eV": 2.74, "band_gap_with_spin_orbit_eV": 2.71, "magnetic_order": "none"}, "notes_on_the_results": {"notes": ["With 2% less and more volume (steps of 0.02 in ln V), and the shape and atoms relaxed, the pressure changes by +2.26 and −2.07 GPa, which is a bulk modulus of 108 GPa. Each 1% of volume changes a by 0.37% and c by 0.26%.", "The r²SCAN gap changes by +22 meV when squeezed and by −23 meV when stretched, so dE/d ln V is −1.12 eV and dE/dP is 10.4 meV per GPa.", "The gap stays direct, so the least direct gap has nearly the same slope."]}, "run_times": {"this_property": ["r²SCAN relaxation in a fixed cell, 5 runs (22 atoms, 128 k-points): from 19 s (2 steps) to 26 s (4 steps) on 16 vCPUs (AMD EPYC), summing to 1.8 min.", "r²SCAN single point with band energies, 3 runs (22 atoms, 32 k-points, bands at 24 k-points): 26 to 29 s each on 4 vCPUs (AMD EPYC), summing to 83 s.", "Together these used 34 vCPU-minutes."]}}